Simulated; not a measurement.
{"formula": "Cs2BaIn2Br6", "space_group": "C2/m", "property": "orbital make-up of the electronic states", "method": {"name": "r²SCAN+rVV10, with Löwdin's projections of the states", "program": "our DFT code", "known_error": "In our tests on 61 crystals, our DFT code and VASP agreed within 0.05 eV on a centre and 1 point on a share nine times in ten, but another choice of orbitals often changes a share by 10 to 60% of itself, and typically moves a centre by 0.1 eV, or by 0.3 for an early metal's d and 0.7 for a metal's p."}, "notes": ["Our DFT code projects the states on free atoms' orbitals, made orthogonal by Löwdin's method, and our own script averages over energy, so counts and shares are approximate.", "A shell's centre is the mean energy of the middle 80% of its filled states, over all its element's atoms, and its marks are the means around their 10% and 90% points. Its count includes its share of the bonds, so a formally empty shell has one too.", "Energies are from the valence-band top, and states are counted down to −17 eV. A shell may have gaps between its marks, so its centre is a mean and needn't be a level. Weight in a distant band can pull a mark far out, and the centre too.", "The shares of the highest filled and the lowest empty state are means over any states that are degenerate with them. Those within 0.3 eV can differ, since a flatter band nearby can outweigh that state.", "The rest of the states lies in shells that aren't named, such as most elements' outer s, or in no orbital, as between the atoms. Most metals' empty p shells aren't projected on, so their neighbours' counts and shares take in part of that weight.", "The empty d shell of Ba is projected on for the shares, and not for the counts.", "The empty d shell of Cs isn't projected on, so the other atoms' shares take in part of that weight.", "The d shell of Ba is wide enough to take in part of the neighbours' states, so its weight in the filled states can be too high.", "These states are calculated without spin–orbit coupling, which would split Ba 5p, Br 4p, Cs 5p and In 5p.", "The remaining notes are on the crystal's structure and ground state.", "The gap of a halide in r²SCAN+rVV10 is typically 25 to 35% too narrow, by our tests."], "structure": {"cell": {"a": 15.737, "b": 8.046, "c": 7.987, "beta": 108.68}, "sites": [["Cs", "4i", 0.2756, 0, 0.7967], ["Ba", "2a", 0, 0, 0], ["In", "4i", 0.3932, 0, 0.4342], ["Br", "4i", 0.1928, 0, 0.305], ["Br", "8j", 0.0967, 0.2603, 0.8232]], "relaxed_in": "r²SCAN+rVV10", "starting_structure": "a calculated one from the Alexandria database"}, "values": {"filled_shells": {"Cs 5p": {"electrons_per_atom": 6.0, "centre_eV": -7.83, "lower_mark_eV": -7.9, "upper_mark_eV": -7.8}, "Ba 5p": {"electrons_per_atom": 6.0, "centre_eV": -12.41, "lower_mark_eV": -13.2, "upper_mark_eV": -12.4}, "In 5s": {"electrons_per_atom": 1.7, "centre_eV": -2.8, "lower_mark_eV": -5.1, "upper_mark_eV": -0.1}, "In 5p": {"electrons_per_atom": 1.1, "centre_eV": null, "lower_mark_eV": null, "upper_mark_eV": -0.4}, "Br 4p": {"electrons_per_atom": 5.6, "centre_eV": -2.19, "lower_mark_eV": -3.3, "upper_mark_eV": -1.5}}, "shares_within_0.3_eV_of_the_valence_band_top_percent": {"In 5s": 48, "Br 4p": 32, "In 5p": 13, "Ba 5d": 2, "the rest": 4}, "shares_within_0.3_eV_of_the_conduction_band_bottom_percent": {"In 5p": 61, "Br 4p": 9, "Ba 5d": 6, "In 5s": 4, "the rest": 20}, "shares_of_the_highest_filled_state_percent": {"In 5s": 48, "Br 4p": 35, "In 5p": 14, "the rest": 3}, "shares_of_the_lowest_empty_state_percent": {"In 5p": 52, "Ba 5d": 11, "Br 4p": 6, "In 5s": 1, "the rest": 29}}, "ground_state": {"method": "r²SCAN+rVV10", "program": "our DFT code", "energy_above_hull_meV_per_atom": 109, "magnetic_order": "none"}, "notes_on_the_results": {"notes": ["Part of In 5p lies far down, among the s bands, which pull its lower mark down to −14.4 eV, and can pull its centre too, which comes out at −3.85 eV, so neither is given as a value.", "The highest energy at which Cs 5p holds most of the states is −7.74 eV, and the next band begins 2.60 eV above that. The highest energy at which Ba 5p holds most of the states is −12.34 eV, and the next band begins 4.40 eV above that."]}, "run_times": {"this_property": ["Our DFT code, r²SCAN+rVV10 single point with density of states, 2 runs (11 atoms, 4×4×4 k-mesh, 8×8×8 k-mesh for the density of states): 83 s to 1.7 min each on 16 vCPUs (Intel Xeon).", "Of these, the runs added for the analysis of the shells (methods run: r²SCAN+rVV10) used 27 vCPU-minutes.", "Of these, the runs added for the analysis of the band edges (methods run: r²SCAN+rVV10) used 22 vCPU-minutes.", "A calculation may also rest on runs that weren't added for it."]}}